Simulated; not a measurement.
{"formula": "SrCaO2", "space_group": "R-3m", "property": "quasiparticle band gap", "method": {"name": "G₀W₀ from r²SCAN, without phonons or spin–orbit coupling, but for the values that name the coupling", "program": "dft", "known_error": "In our tests on 25 oxides such as SnO₂, CaO and LaAlO₃, G₀W₀ from r²SCAN missed 12 measured band gaps by 0.4 eV on average, either way, and lay 0.3 above 13 edges of absorption."}, "notes": ["For the gap with spin–orbit coupling, each band edge is moved as the coupling moves it in r²SCAN.", "Excitons absorb light below this gap: by some tens of meV in a covalent semiconductor, by up to several tenths of an eV in an oxide, and by 1 to 4 eV where molecular ions or separate groups, such as NO₂⁻ or VO₄³⁻, hold them.", "The DFT code gives the quasiparticle levels, and our own scripts extrapolate them in plane waves and k-points and interpolate them onto a denser mesh of k-points.", "Coordinates of k are in the reciprocal axes of the conventional cell."], "caution": "The crystal's structure or ground state is in some doubt; see the notes after the results.", "values": {"band_gap_eV": 5.88, "gap_type": "indirect", "valence_top_at": "Γ", "conduction_bottom_at": "zone-boundary point k = (0, 0.5, 1)", "least_direct_gap_eV": 6.16, "least_direct_gap_at": "zone-boundary point k = (0, 0.5, 1)", "numerical_error_eV": 0.08, "quasiparticle_weight_at_valence_top": 0.77, "quasiparticle_weight_at_conduction_bottom": 0.85, "gap_between_the_same_states_in_r²SCAN_eV": 3.9, "gap_between_the_same_states_with_bare_exchange_eV": 13.6, "band_gap_with_spin_orbit_eV": 5.87, "least_direct_gap_with_spin_orbit_eV": 6.15}, "structure": {"cell": {"a": 3.517, "c": 17.289}, "sites": [["Sr", "3a", 0, 0, 0], ["Ca", "3b", 0, 0, 0.5], ["O", "6c", 0, 0, 0.2452]], "relaxed_in": "r²SCAN", "starting_structure": "a calculated one from the Alexandria database"}, "ground_state": {"method": "r²SCAN", "program": "dft", "energy_above_hull_meV_per_atom": 28, "band_gap_eV": 3.9, "magnetic_order": "none"}, "notes_on_the_results": {"notes": ["On 108 k-points, with the screening and the empty bands cut off at 100 eV, G₀W₀'s gap is an unconverged 5.34 eV. Extrapolating the mesh, from 32 and 108 points, changes that by +0.01 eV. Extrapolating the basis, by runs with harder PAW files and cutoffs of up to 400 eV on a coarser mesh, and by a remainder that is fitted to higher cutoffs in small cells, changes it by +0.53 eV. The numerical error is about ±0.08 eV, mostly from the basis.", "Spin–orbit coupling changes r²SCAN's gap by under 0.02 eV.", "The remaining notes are on the crystal's structure and ground state.", "Learned potentials relaxed some other structures of this formula and put them higher, and DFT didn't calculate them, so one may still be lower."]}, "run_times": {"this_property": ["G₀W₀@r²SCAN quasiparticle energies with their ground state, 6 runs (4 atoms): from 5 s (16 k-points, 156 bands, 100 eV screening cutoff) to 24 s (16 k-points, 1,138 bands, 400 eV screening cutoff) on 4 vCPUs (AMD EPYC), summing to 63 s.", "r²SCAN single point with band energies (4 atoms, 196 k-points, bands at 14 k-points): 4 s on 4 vCPUs (AMD EPYC).", "r²SCAN+SOC single point with band energies (4 atoms, 196 k-points, with a search for the band edges over many further k-points): 11 s on 4 vCPUs (AMD EPYC).", "Together these used 5.2 vCPU-minutes."]}}